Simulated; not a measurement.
{"material": "amorphous SiO₂/largely crystalline HfO₂ with an oxide layer of Nb", "family": "dipole layers between amorphous silica and largely crystalline hafnia", "design": {"dopant": "Nb", "codopant": null, "share": 50}, "added_cations_1e14_per_cm2": {"Nb": 7.26}, "method": "Learned potentials made this structure. NEP89 quenched the two films, and PET-MAD relaxed them, and then, with every mass set to 25 u, melted the middle of the stack at 5000 K, held it at 3200 K for 4.5 ps, cooled it to 1400 K in 9 ps and then to 100 K, and relaxed it. r²SCAN at 500 eV (PAW, Γ point, dipole correction) then relaxed it for up to 12 steps, towards 0.12 eV/Å. Atoms tagged 0 stayed where the potentials put them, and those tagged 2 moved as one body. The undoped stacks' and crystalline oxides' values were calculated beforehand in the DFT code, with the same PAW files. A threshold shift is the vacuum step of a blank, which is the same stack with a layer of HfO₂, less this stack's.", "check_against_measurements": "This method missed its check: for six elements, differences between mean shifts were 0.32 V off, where 0.25 was allowed and predicting no change gives 0.44. That supports a large change's direction, and not its size. The other quantities are unchecked. No measured shift was compared for Nb.", "limits": "There is no silicon channel, gate metal or fixed charge, and the layer was put at the interface by hand. The potentials have no explicit long-range electrostatics. PET-MAD's energies favour large dipoles more than r²SCAN's do, so it probably exaggerates differences between layers. The slab's free faces can set its gap. The melt's height is fixed by an assumed volume for each oxide, which the added thickness mostly repeats.", "note": "This is one small glass. Its step scatters from glass to glass by 0.6 to 1.2 V, depending on the layer, so only the mean of many is a prediction. A state's shares are as the DFT code divides it among the atoms, and another division would give other shares.", "zero_of_the_shifts": "The blank only adds HfO₂ to HfO₂, which should shift nothing, yet its vacuum step lies 0.26 ± 0.05 V from that of the stack with no layer, for an unknown cause. So the zero of these shifts is unsure by about that much, and those from the blank were mostly more negative than the measured ones. This layer's mean shift is negative from the blank and positive from the stack with no layer, so the calculation doesn't show which way it moves a threshold.", "threshold_shift_of_all_cells_V": {"mean": -0.194, "standard_error": 0.054, "cells": 128, "mean_from_the_stack_with_no_layer": 0.071}, "r2SCAN": {"vacuum_step_hafnia_less_silica_eV": -1.072, "slab_gap_eV": 2.778, "highest_filled_state_shares": {"O": 0.94, "Si": 0.0, "Hf": 0.05, "Nb": 0.0}, "lowest_empty_state_shares": {"O": 0.31, "Si": 0.01, "Hf": 0.01, "Nb": 0.67}, "threshold_shift_V": -0.512, "largest_force_left_eV_per_angstrom": 0.256, "dopants": {"Nb": {"effective_coordination_number": 4.68, "oxygen_bond_angstrom": 1.91, "share_of_its_oxygens_on_Si": 0.27, "share_of_its_oxygens_on_Hf": 0.43}}, "Si_O_Si_bridges": 43, "oxygens_on_one_Si": 10, "O_O_bonds": 0}, "structure_from_the_learned_potentials": {"cell_angstrom": [10.5, 10.5, 30.0], "elements": "O O Si O O O O Si O O O Si O O O Si O Si Si O O O O O O O Si O Si Si O O O Si O O Si O Si O Si O O O O Si O O Si O Si O O O O Si O O Si O O Si Si O O Si Si O Si Si O O O Hf O Hf O Hf Hf Hf Hf Hf O O O O O Hf O O O O O O O Hf O Hf O Hf O Hf O O Hf O Hf O Hf O O O Hf O O O O Hf O O O O O Hf O Hf Hf O O O Hf O Hf O O O O Hf O Hf O O O O O O O Nb O Nb O O Nb O O Nb O O O O O O O O Nb O Nb O Nb O O Nb", "tags": "0111011001111001111101001101100101010000011001100000110001111011000011011112221212222212111212112221222111221211112221221212112112111111222221211111111111111111111111111111", "positions_angstrom": [[8.967, 6.445, 8.362], [0.595, 8.521, 11.579], [8.643, 4.035, 14.612], [4.907, 6.891, 9.798], [9.405, 0.626, 8.248], [9.039, 6.594, 12.155], [9.147, 4.735, 10.427], [9.169, 3.607, 6.493], [5.308, 5.463, 5.534], [3.215, 4.583, 18.276], [8.185, 9.415, 12.029], [5.956, 7.766, 10.637], [5.708, 9.303, 10.369], [7.286, 8.563, 8.126], [1.901, 3.538, 7.775], [1.588, 9.677, 10.972], [9.163, 0.91, 10.856], [2.097, 4.391, 9.148], [9.782, 0.015, 9.652], [2.91, 9.465, 9.985], [4.008, 9.13, 7.615], [3.712, 4.642, 9.228], [6.119, 5.39, 7.967], [0.86, 5.498, 9.035], [3.234, 0.611, 14.318], [7.875, 1.132, 13.305], [3.455, 10.267, 8.61], [6.784, 5.05, 11.743], [5.303, 0.336, 10.559], [6.698, 5.622, 6.415], [3.082, 10.198, 5.453], [0.831, 0.148, 9.927], [2.336, 0.606, 7.786], [7.937, 0.508, 11.809], [7.866, 4.524, 6.068], [1.562, 5.395, 15.924], [9.377, 0.523, 6.621], [7.292, 7.122, 6.059], [1.704, 3.716, 6.172], [3.676, 7.601, 5.319], [1.979, 0.696, 6.192], [10.054, 3.75, 15.355], [5.607, 7.355, 12.159], [3.804, 6.419, 7.499], [4.608, 0.813, 9.133], [2.853, 4.095, 12.023], [4.402, 0.502, 11.884], [8.884, 2.026, 6.169], [8.414, 7.812, 9.036], [9.402, 3.874, 8.078], [4.685, 5.792, 8.69], [0.396, 0.261, 6.044], [1.979, 3.818, 10.68], [1.786, 4.717, 13.127], [2.661, 4.949, 5.609], [9.754, 5.168, 8.983], [0.123, 4.007, 5.811], [8.816, 4.146, 13.028], [6.869, 1.592, 14.48], [4.138, 5.078, 12.004], [7.464, 7.326, 10.262], [7.172, 8.71, 6.492], [8.411, 5.156, 11.79], [6.681, 1.079, 10.945], [8.358, 9.813, 6.123], [4.127, 9.036, 5.998], [3.829, 6.07, 5.916], [2.122, 2.226, 5.616], [5.524, 5.764, 12.523], [4.081, 1.396, 13.179], [5.762, 9.239, 5.826], [9.463, 8.915, 9.508], [6.857, 2.043, 20.405], [8.365, 3.158, 19.984], [6.591, 0.59, 15.721], [3.881, 9.47, 23.146], [0.38, 5.588, 24.626], [2.128, 1.633, 24.249], [6.797, 7.008, 15.234], [7.377, 4.226, 23.156], [5.662, 5.583, 20.498], [2.13, 6.885, 24.254], [9.12, 5.636, 22.674], [7.382, 8.033, 24.681], [9.117, 0.385, 22.663], [0.379, 8.031, 24.677], [0.439, 7.258, 21.592], [0.379, 4.222, 23.151], [7.284, 9.586, 20.975], [2.257, 8.795, 18.925], [1.753, 8.442, 16.127], [5.632, 8.355, 22.865], [4.561, 2.103, 18.001], [2.128, 5.635, 22.671], [1.206, 6.069, 19.549], [7.225, 4.378, 17.273], [7.377, 2.78, 24.679], [7.379, 9.472, 23.146], [9.126, 3.109, 22.862], [9.757, 6.128, 20.637], [9.128, 8.355, 22.862], [0.378, 9.47, 23.148], [7.374, 0.338, 24.62], [6.662, 6.324, 17.204], [2.175, 7.56, 20.62], [0.581, 9.782, 20.967], [9.125, 1.635, 24.248], [5.628, 3.109, 22.865], [2.376, 0.404, 20.489], [5.631, 5.637, 22.672], [3.502, 9.206, 21.133], [1.442, 0.684, 18.663], [10.165, 1.496, 17.881], [0.874, 0.555, 16.233], [3.881, 0.336, 24.619], [2.131, 3.106, 22.86], [0.38, 2.779, 24.672], [9.176, 10.125, 20.32], [5.626, 0.386, 22.661], [3.88, 8.03, 24.676], [7.522, 4.71, 21.084], [2.13, 8.356, 22.862], [8.564, 5.488, 18.73], [5.631, 6.884, 24.259], [5.225, 8.342, 15.437], [4.938, 2.444, 19.99], [5.627, 1.631, 24.249], [10.371, 9.746, 13.93], [4.252, 4.181, 20.967], [0.371, 0.338, 24.619], [5.428, 8.978, 20.319], [2.643, 2.373, 20.286], [1.654, 4.033, 19.571], [6.619, 7.273, 19.705], [0.683, 3.232, 18.15], [9.678, 1.629, 20.0], [7.376, 5.589, 24.636], [9.128, 6.886, 24.258], [3.876, 2.778, 24.678], [3.879, 4.222, 23.153], [2.126, 0.383, 22.666], [10.461, 4.188, 20.85], [3.879, 5.588, 24.628], [4.178, 6.988, 20.462], [0.753, 2.167, 13.824], [9.629, 7.223, 16.996], [7.63, 2.87, 15.151], [1.34, 3.865, 14.722], [8.081, 5.287, 15.459], [0.588, 7.007, 15.89], [7.376, 8.622, 16.883], [9.143, 7.95, 19.716], [9.493, 8.275, 12.878], [8.435, 2.829, 17.952], [5.484, 4.111, 16.264], [1.28, 0.448, 14.097], [1.846, 0.055, 12.316], [8.151, 7.98, 14.242], [6.062, 4.184, 18.968], [5.493, 9.337, 18.433], [5.444, 1.975, 13.852], [0.158, 7.081, 14.166], [2.728, 3.009, 15.619], [9.227, 10.285, 18.351], [5.702, 9.647, 16.608], [3.782, 10.308, 16.824], [3.955, 3.5, 17.02], [5.735, 5.762, 14.103], [8.048, 7.38, 18.252], [4.444, 0.534, 20.133], [3.286, 2.7, 12.671], [2.114, 9.881, 17.359]]}, "structure_after_r2SCAN": {"cell_angstrom": [10.5, 10.5, 30.0], "elements": "O O Si O O O O Si O O O Si O O O Si O Si Si O O O O O O O Si O Si Si O O O Si O O Si O Si O Si O O O O Si O O Si O Si O O O O Si O O Si O O Si Si O O Si Si O Si Si O O O Hf O Hf O Hf Hf Hf Hf Hf O O O O O Hf O O O O O O O Hf O Hf O Hf O Hf O O Hf O Hf O Hf O O O Hf O O O O Hf O O O O O Hf O Hf Hf O O O Hf O Hf O O O O Hf O Hf O O O O O O O Nb O Nb O O Nb O O Nb O O O O O O O O Nb O Nb O Nb O O Nb", "tags": "0111011001111001111101001101100101010000011001100000110001111011000011011112221212222212111212112221222111221211112221221212112112111111222221211111111111111111111111111111", "positions_angstrom": [[8.967, 6.445, 8.362], [0.626, 8.609, 11.629], [9.005, 4.06, 14.68], [4.924, 6.874, 9.808], [9.405, 0.626, 8.248], [9.161, 6.689, 12.19], [9.225, 4.766, 10.46], [9.169, 3.607, 6.493], [5.308, 5.463, 5.534], [3.832, 4.964, 18.302], [8.244, 9.463, 12.067], [5.981, 7.748, 10.64], [5.722, 9.273, 10.332], [7.286, 8.563, 8.126], [1.901, 3.538, 7.775], [1.661, 9.738, 11.035], [9.266, 0.923, 10.822], [2.1, 4.396, 9.158], [9.851, 0.001, 9.63], [2.951, 9.482, 10.011], [4.008, 9.13, 7.615], [3.719, 4.629, 9.203], [6.119, 5.39, 7.967], [0.86, 5.498, 9.035], [3.5, 0.644, 14.34], [7.996, 1.269, 13.16], [3.455, 10.267, 8.61], [6.988, 5.039, 11.882], [5.373, 0.318, 10.522], [6.698, 5.622, 6.415], [3.082, 10.198, 5.453], [0.893, 0.162, 9.95], [2.336, 0.606, 7.786], [8.013, 0.541, 11.728], [7.866, 4.524, 6.068], [1.861, 5.641, 15.887], [9.377, 0.523, 6.621], [7.292, 7.122, 6.059], [1.704, 3.716, 6.172], [3.676, 7.601, 5.319], [1.979, 0.696, 6.192], [10.41, 3.76, 15.457], [5.683, 7.32, 12.164], [3.804, 6.419, 7.499], [4.608, 0.813, 9.133], [2.999, 4.072, 12.016], [4.636, 0.461, 11.947], [8.884, 2.026, 6.169], [8.414, 7.812, 9.036], [9.402, 3.874, 8.078], [4.685, 5.792, 8.69], [0.396, 0.261, 6.044], [2.025, 3.882, 10.722], [2.057, 4.683, 13.238], [2.661, 4.949, 5.609], [9.754, 5.168, 8.983], [0.123, 4.007, 5.811], [9.167, 4.248, 13.093], [7.082, 1.723, 14.398], [4.307, 5.028, 11.965], [7.495, 7.327, 10.275], [7.172, 8.71, 6.492], [8.612, 5.209, 11.876], [6.79, 1.042, 10.782], [8.358, 9.813, 6.123], [4.127, 9.036, 5.998], [3.829, 6.07, 5.916], [2.122, 2.226, 5.616], [5.659, 5.731, 12.545], [4.299, 1.434, 13.184], [5.762, 9.239, 5.826], [9.496, 8.904, 9.49], [7.578, 2.546, 20.572], [9.174, 3.564, 20.201], [6.844, 0.634, 15.568], [4.594, 9.935, 23.287], [1.092, 6.054, 24.767], [2.841, 2.099, 24.391], [7.008, 6.859, 15.26], [8.089, 4.691, 23.297], [6.364, 6.052, 20.666], [2.842, 7.351, 24.395], [9.832, 6.101, 22.816], [8.094, 8.499, 24.822], [9.83, 0.851, 22.804], [1.092, 8.497, 24.818], [1.113, 7.666, 21.753], [1.091, 4.688, 23.293], [7.979, 10.021, 21.098], [2.748, 8.91, 18.844], [2.136, 8.918, 15.838], [6.344, 8.821, 23.006], [5.319, 2.559, 18.091], [2.84, 6.1, 22.812], [1.878, 6.453, 19.738], [7.992, 4.842, 17.595], [8.089, 3.246, 24.82], [8.091, 9.937, 23.288], [9.838, 3.575, 23.004], [10.429, 6.536, 20.766], [9.841, 8.821, 23.003], [1.09, 9.936, 23.289], [8.086, 0.804, 24.762], [7.52, 6.797, 17.278], [2.815, 7.996, 20.78], [1.344, 10.153, 21.092], [9.837, 2.1, 24.39], [6.34, 3.574, 23.006], [3.07, 0.928, 20.646], [6.343, 6.103, 22.814], [4.125, 9.679, 21.198], [2.168, 0.987, 18.757], [10.806, 1.836, 18.016], [1.266, 0.815, 16.392], [4.593, 0.801, 24.76], [2.843, 3.572, 23.001], [1.092, 3.244, 24.813], [9.899, 10.463, 20.49], [6.339, 0.852, 22.802], [4.592, 8.496, 24.818], [8.242, 5.158, 21.231], [2.842, 8.821, 23.003], [9.284, 5.836, 18.912], [6.343, 7.35, 24.4], [5.715, 8.33, 15.881], [5.683, 2.93, 20.117], [6.339, 2.097, 24.39], [10.48, 9.866, 13.997], [4.97, 4.626, 21.115], [1.083, 0.804, 24.76], [6.087, 9.387, 20.477], [3.272, 2.87, 20.366], [2.286, 4.447, 19.602], [7.284, 7.725, 19.797], [1.34, 3.578, 18.197], [10.414, 1.969, 20.151], [8.088, 6.054, 24.778], [9.84, 7.352, 24.399], [4.588, 3.244, 24.82], [4.592, 4.688, 23.294], [2.838, 0.849, 22.808], [11.124, 4.561, 20.965], [4.591, 6.054, 24.769], [4.873, 7.45, 20.677], [1.222, 2.184, 14.064], [10.235, 7.638, 17.053], [7.924, 2.924, 15.084], [1.747, 3.941, 14.908], [8.508, 5.366, 15.499], [1.058, 7.351, 15.806], [7.925, 9.301, 17.376], [9.835, 8.334, 19.867], [9.59, 8.388, 12.946], [9.098, 3.186, 18.158], [6.149, 4.754, 16.483], [1.547, 0.403, 14.255], [1.999, 0.038, 12.405], [8.256, 7.987, 14.332], [6.698, 4.69, 19.121], [5.807, 9.701, 18.619], [5.627, 2.135, 13.835], [0.36, 7.241, 14.183], [3.326, 3.342, 15.724], [9.964, 10.596, 18.535], [6.11, 9.855, 16.776], [4.235, 10.562, 16.854], [4.641, 3.907, 17.069], [5.8, 5.749, 14.134], [8.724, 7.936, 18.332], [5.125, 1.074, 20.364], [3.461, 2.642, 12.532], [2.579, 10.108, 17.439]]}, "run_times": ["melt and quench of 2 cells with the learned potential PET-MAD, 64 runs (172 atoms): 2,460 to 5,323 s each on 4 vCPUs (AMD EPYC, Intel Xeon).", "r²SCAN relaxation, 128 runs (172 atoms): 103 to 619 s each on 16 vCPUs (AMD EPYC, Intel Xeon).", "HSE06 single point, 4 runs (172 atoms): 422 to 573 s each on 16 vCPUs (AMD EPYC)."]}